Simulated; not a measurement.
{"formula": "SrSe2", "space_group": "I4/mcm", "property": "Seebeck coefficient against doping and temperature", "of": {"carriers": "electrons"}, "method": {"name": "Boltzmann equation at a constant relaxation time, on HSE06's bands with spin–orbit coupling, as our own script fitted them to its levels and r²SCAN's", "program": "The DFT code and BoltzTraP2 26.3.1", "known_error": "In our tests on 16 doped crystals with gaps under 1 eV in r²SCAN, it missed 66 measured coefficients by 20 μV/K in the median, and nine in ten by under 70."}, "notes": ["BoltzTraP2 interpolated the bands from 517 k-points that symmetry leaves distinct, and misses further points near the edges by about 1 meV.", "Each mass is that of one parabolic band with as many electrons and the same conductivity or Seebeck coefficient.", "The values without an axis are for grains of all orientations side by side.", "While one sign of carrier conducts, the coefficient depends on how the relaxation time changes with energy, and not on its length. The second set of values has scattering in proportion to the density of states, which in doped crystals missed measurements by more, nearly always falling short, and sometimes had the wrong sign.", "Doping only moves the Fermi level in the static crystal's bands, which is crude at 10²¹ per cm³. Phonon drag and polarons are left out, and whether the crystal can be so doped or so heated isn't calculated."], "caution": "Some of these results are doubtful; see the notes after them.", "values": {"net_doping_per_cm3": [1e+18, 1e+19, 1e+20, 1e+21], "seebeck_coefficient_microvolt_per_K": {"300 K": [-564, -367, -184, -70], "600 K": [-675, -477, -285, -129], "900 K": [-741, -543, -347, -171]}, "seebeck_coefficient_with_scattering_by_density_of_states_microvolt_per_K": {"300 K": [-500, -304, -128, -17], "600 K": [-596, -399, -207, -60], "900 K": [-659, -462, -268, -107]}, "seebeck_coefficient_by_axis_microvolt_per_K": {"a": {"300 K": [-565, -368, -185, -72], "600 K": [-677, -479, -287, -132], "900 K": [-744, -546, -350, -174]}, "c": {"300 K": [-553, -356, -172, -50], "600 K": [-647, -449, -256, -92], "900 K": [-700, -502, -306, -125]}}, "conductivity_over_relaxation_time_1e18_per_ohm_m_s": {"300 K": [0.067, 0.66, 6.5, 56], "600 K": [0.06, 0.6, 5.9, 52], "900 K": [0.054, 0.54, 5.3, 49]}, "conductivity_over_relaxation_time_by_axis_1e18_per_ohm_m_s": {"a": {"300 K": [0.091, 0.9, 8.9, 78], "600 K": [0.083, 0.83, 8.2, 74], "900 K": [0.076, 0.75, 7.5, 69]}, "c": {"300 K": [0.018, 0.18, 1.7, 12], "600 K": [0.014, 0.14, 1.4, 9.9], "900 K": [0.011, 0.11, 1.1, 8.2]}}, "undoped_seebeck_coefficient_microvolt_per_K": {"900 K": -67}, "undoped_seebeck_coefficient_with_scattering_by_density_of_states_microvolt_per_K": {"900 K": 631}, "undoped_seebeck_coefficient_by_axis_microvolt_per_K": {"a": {"900 K": -66}, "c": {"900 K": -78}}, "undoped_conductivity_over_relaxation_time_1e18_per_ohm_m_s": {"900 K": 0.0013}, "undoped_conductivity_over_relaxation_time_by_axis_1e18_per_ohm_m_s": {"a": {"900 K": 0.0019}, "c": {"900 K": 0.00027}}, "undoped_carriers_of_each_sign_per_cm3": {"900 K": 1.2e+16}, "fermi_level_above_the_conduction_band_bottom_eV": {"300 K": [-0.1, -0.04, 0.03, 0.18], "600 K": [-0.27, -0.15, -0.02, 0.15], "900 K": [-0.46, -0.28, -0.1, 0.12]}, "conductivity_mass_in_electron_masses": {"300 K": [0.42, 0.42, 0.43, 0.5], "600 K": [0.47, 0.47, 0.48, 0.54], "900 K": [0.52, 0.52, 0.53, 0.58]}, "seebeck_mass_in_electron_masses": {"300 K": [1.7, 1.7, 1.8, 2.4], "600 K": [2.0, 2.0, 2.1, 2.5], "900 K": [2.3, 2.3, 2.3, 2.5]}, "highest_power_factor_over_relaxation_time_1e10_W_per_m_K2_s": {"300 K": 28, "600 K": 87, "900 K": 140}, "doping_at_that_power_factor_per_cm3": {"300 K": 1e+21, "600 K": 1e+21, "900 K": 1e+21}, "seebeck_coefficient_at_that_power_factor_microvolt_per_K": {"300 K": -70, "600 K": -129, "900 K": -171}, "with_a_coefficient_of_at_least_100_microvolt_per_K": {"highest_power_factor_over_relaxation_time_1e10_W_per_m_K2_s": {"300 K": 25}, "doping_at_that_power_factor_per_cm3": {"300 K": 4e+20}, "seebeck_coefficient_at_that_power_factor_microvolt_per_K": {"300 K": -100}}, "gap_of_these_bands_eV": 1.47}, "structure": {"cell": {"a": 6.425, "c": 7.945}, "sites": [["Sr", "4a", 0, 0, 0.25], ["Se", "8h", 0.1321, 0.6321, 0]], "relaxed_in": "r²SCAN+rVV10", "starting_structure": "a calculated one from the Alexandria database"}, "ground_state": {"method": "r²SCAN+rVV10", "program": "dft", "energy_above_hull_meV_per_atom": 6, "magnetic_order": "none"}, "notes_on_the_results": {"notes": ["The bands are r²SCAN's, corrected by a fit to HSE06's own levels at 49 k-points. Near the edges the fit misses a point that is left out of it by about 1 meV, on average.", "The bands have a gap of 1.47 eV, against a gap of 0.96 eV in r²SCAN with spin–orbit coupling.", "Within 0.3 eV of their bottom, the conduction bands have minima at a point near k = (0.26, 0.26, 0) (4 valleys) and at the zone-boundary point k = (0.5, 0, 0.5) (4 valleys, 0.25 eV higher). Here k is in the reciprocal axes of the conventional cell. Valleys with a barrier of under 15 meV between them count as one.", "The undoped values hang on the gap, and the coefficient above all on the assumption that electrons and holes have the same relaxation time. At 900 K the two sets disagree even in its sign, so the bands alone don't settle it. At 900 K they hold only for a perfect crystal, since a real one's defects can outnumber so few carriers. At 300 and 600 K the gap is too wide for the sums to give them.", "The highest power factor is sought among the dopings of 10¹⁷ to 10²¹ per cm³ that give the coefficient the carriers' own sign, and leave the Fermi level within 0.5 eV of the gap. At 300, 600 and 900 K it is still rising at one of those limits. At 300 K its coefficient is under 100 μV/K in size, so the carriers' own conduction of heat would leave a poor thermoelectric.", "The remaining notes are on the crystal's structure and ground state.", "Learned potentials relaxed some other structures of this formula and put them higher, and DFT didn't calculate them, so one may still be lower.", "At its size, the gap in r²SCAN+rVV10 is typically 20 to 40% too narrow, by our tests, and can be under half the real one."]}, "run_times": {"this_property": ["r²SCAN single point, 2 runs (6 atoms): 5 s (75 k-points) and 5 s (6×6×6 k-mesh) on 4 vCPUs (AMD EPYC).", "r²SCAN single point with band energies, 3 runs (6 atoms, 75 k-points): from 6 s (bands at 27 k-points) to 9 s (bands at 40 k-points) on 4 vCPUs (AMD EPYC), summing to 24 s.", "r²SCAN+SOC single point with band energies, 5 runs (6 atoms, 75 k-points): from 8 s (bands at 30 k-points) to 24 s (bands at 149 k-points) on 16 vCPUs, summing to 64 s.", "r²SCAN+SOC single point with band energies, 4 runs (6 atoms, 75 k-points): from 12 s (bands at 2 k-points) to 41 s (bands at 27 k-points) on 4 vCPUs (Intel Xeon), summing to 1.7 min.", "Gaussian-process model of a hybrid's correction to the bands, 3 runs: 1 to 2 s each on 4 vCPUs (AMD EPYC), summing to 4 s.", "HSE06+SOC single point with band energies, 2 runs (6 atoms, 3×3×3 k-mesh, light settings): 43 s (bands at 19 k-points) and 51 s (bands at 24 k-points) on 16 vCPUs.", "BoltzTraP2, band interpolation and Boltzmann transport (6 atoms, 3 bands, 517 irreducible k-points): 17 s on 4 vCPUs (AMD EPYC).", "BoltzTraP2, band interpolation and search for valleys (6 atoms, 3 bands, 517 irreducible k-points): 13 s on 4 vCPUs (AMD EPYC).", "Together these used 53 vCPU-minutes."]}}